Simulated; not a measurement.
{"formula": "BaF2", "space_group": "Pnma", "property": "point defect", "of": {"defect": "Sr on Ba's site"}, "method": {"name": "r²SCAN supercell at one k-point, searched from several starting structures in PBEsol, corrected for its size, and set against HSE06's band edges", "program": "VASP 6.6.1, with our DFT code for the band edges and the permittivity, and pydefect 0.10.1 for the correction", "known_error": "This sort of defect wasn't checked systematically, but donors' levels deeper than 0.1 eV were 0.4 eV from measured ones on average, and anion vacancies' 0.6 eV, and localised holes were up to 0.8 eV too deep; formation energies were 0.5 eV off for Schottky and Frenkel pairs, nearly all in halides, and a like calculation of neutral oxygen vacancies was 0.8 eV off."}, "notes": ["Charges from +2 to −2 were calculated, in a supercell of 48 atoms whose images lie 10.4 Å apart. There, at one mean-value k-point, away from Γ, VASP relaxed 16 defect structures with PBEsol, and then, with r²SCAN, the best at each charge that the defect held. A relaxation stops, often at its first step in the second functional, once it is predicted to gain under 4 meV more in the first or 8 meV in the second, and that gain is counted. One that runs out of steps may have up to 50 meV left. The size correction (after Kumagai and Oba) uses a static permittivity of 10.1 to 11.3 by axis.", "An electron that might trap itself beside it wasn't sought. Only the nearest neighbours are listed, so longer bonds may be left out. HSE06 often makes so wide a gap too narrow, by a few tenths of an eV or, in the widest, by over 2 eV, so levels may lie further from one edge or both than is given, and one just inside the true gap may be missed. The edges' error also passes into the formation energies of charged states, and of those with a shallow or localised carrier.", "The remaining notes are on the crystal's structure and ground state.", "A real form can lie above another if it is made at high pressure or temperature. DFT can also misrank two forms, as r²SCAN puts rutile above anatase, and hcp Co above bcc.", "The gap of a halide in r²SCAN is typically 25 to 35% too narrow, by our tests."], "caution": "Some of these results are doubtful; see the notes after them.", "structure": {"cell": {"a": 6.692, "b": 4.042, "c": 7.929}, "sites": [["Ba", "4c", 0.2492, 0.25, 0.1161], ["F", "4c", 0.3578, 0.25, 0.4308], ["F", "4c", 0.4699, 0.25, 0.8305]], "relaxed_in": "r²SCAN", "starting_structure": "a calculated one from the Materials Project"}, "values": {"host_band_gap_eV": 9.12, "stable_charges": [1, 0], "further_charges_may_be_stable": true, "transition_levels": [{"charges": "+1/0", "above_valence_band_eV": 1.77, "below_conduction_band_eV": 7.35, "kind": "hole localised at the defect"}], "formation_energy_with_fermi_level_at_valence_band_top_eV": {"+1": -1.6, "0": 0.18}, "formation_energy_with_fermi_level_in_mid_gap_eV": 0.18, "growth_for_these_energies": {"favours_the_defect": "most", "chemical_potentials_from_elements_at_0_K_eV": {"Sr": -0.35, "Ba": 0.0}, "in_equilibrium_with": ["solid Ba₄SrF₁₀ from Alexandria"]}, "unpaired_electrons": {"+1": 1, "0": 0}, "capture_of_a_carrier": {"charge_before": 1, "captures": "electron", "zero_phonon_line_eV": 7.35, "relaxation_energy_eV": 2.71, "mean_phonon_energy_meV": 46, "huang_rhys_factor": 58.7, "classical_barrier_to_nonradiative_capture_eV": 1.99, "emission_peak_if_radiative_eV": 4.64, "emission_width_at_300_K_eV": 0.99}}, "ground_state": {"method": "r²SCAN", "program": "our DFT code", "energy_above_hull_meV_per_atom": 20, "magnetic_order": "none"}, "notes_on_the_results": {"notes": ["Aligned by the mean electrostatic potential, HSE06's valence-band top lies 1.03 eV below r²SCAN's, and its conduction-band bottom 0.34 eV above r²SCAN's, whose gap is 7.75 eV with the supercell's settings. Unless it is said below, a deep level stays put while those edges move, so its depth changes by that edge's shift.", "At the level (+1/0) the hole is localised on a pair of F that were 2.98 Å apart. Its energy is taken from the orbital that it empties, in the distorted cell with that orbital filled, since r²SCAN would spread it out, and moves with the valence-band top from r²SCAN to HSE06.", "At a charge of 0, it has 9 F at 2.46 to 3.21 Å, where Ba had 9 F at 2.60 to 3.02 Å. At a charge of −1, with one unpaired electron and 82% of the atoms' spin on four Ba, it has 7 F at 2.35 to 2.59 Å, where Ba had 9 F at 2.60 to 3.02 Å (of which 2 F are now 3.33 Å away), and lies 0.3 Å off the site. At a charge of +1 the defect has the localised hole. It is shared by two F, which close from 2.98 to 2.01 Å and hold 56% and 42% of its orbital.", "At a charge of +1 the defect can capture an electron from the conduction-band bottom, which frees 7.35 eV. The atoms then move, by 7.0 amu^½ Å in mass-weighted distance, and give 2.71 eV to phonons, so the emission peaks at 4.64 eV. Of that relaxation, 0.63 eV is the correction for the cell's size, mostly for the ions' polarisation beyond it. The motion and its forces are only those within the cell. By the forces that set off that motion, the phonons' mean energy is 46 meV, and so the Huang–Rhys factor is 59. That makes the band 0.83 eV wide at half its height in the cold, and 0.99 eV at 300 K. The two states' parabolas cross 2.0 eV up, which is the classical barrier to capture without light. Any error in HSE06's gap passes into these energies. Stiff modes rule the phonons' mean energy, so the Huang–Rhys factor is a lower bound. The electron is taken from its band's edge, though by this method it first traps itself in this crystal, by 0.57 eV, which would lower the zero-phonon line by as much. In our tests in GaN, this method's emission peaks were 0.15 to 0.9 eV too low.", "At a charge of −1, but for the move of the conduction-band bottom to HSE06's, electrons are bound hardly more deeply than in the perfect crystal, if at all, and may lie on the host. So that charge isn't counted. By this method a hole also traps itself in the perfect crystal, by 1.56 eV, so no more than the rest of its depth binds it to the defect. Whether a charge more negative than 0 is stable isn't known, since that turns on an energy that this method can't give.", "These numbers aren't settled, and are only for information. With the Fermi level at the valence-band top, the formation energy came out at 8.94 eV at a charge of −1 and 18.12 eV at −2. Counted from the valence-band top, the runs put the level (0/−1) at 8.77 eV.", "F₂ is taken as no richer than at 1000 K and 1 bar, and all else is at 0 K. With the Fermi level less than 1.60 eV above the valence-band top its energy is below zero, so it would form until it had pushed the Fermi level back.", "The remaining notes are on the crystal's structure and ground state.", "The crystal lies 20 meV per atom above another structure of this formula, a measured one (COD 9009004) in space group Fm-3m."]}, "run_times": {"this_property": ["Our DFT code, r²SCAN single point (12 atoms, 54 k-points): 9 s on 4 vCPUs (AMD EPYC).", "Our DFT code, HSE06 single point (12 atoms, 45 k-points): 27 s on 16 vCPUs (AMD EPYC).", "Our DFT code, r²SCAN single point with band energies (12 atoms, 108 k-points, bands at 4 k-points): 12 s on 4 vCPUs (AMD EPYC).", "Our DFT code, r²SCAN DFPT Γ-point phonons, permittivity and Born charges with their ground state (12 atoms, 54 k-points, further k-points of its own for the field's response): 25 s on 16 vCPUs (AMD EPYC).", "pydefect, finite-size charge corrections, 23 runs: 2 to 4 s each on 4 vCPUs (AMD EPYC), summing to 73 s.", "Its runs, timed or not, include those on the perfect crystal, and any on an element, but not those behind its hull of competing phases."]}}